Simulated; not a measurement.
{"formula": "Sc3MgAu2", "space_group": "Pmc2_1", "property": "plasma frequency and Fermi velocity", "method": {"name": "r²SCAN", "program": "The DFT code and BoltzTraP2 26.3.1", "known_error": "In our tests on 28 metals, its plasma frequencies missed the measured ones by 13% in the median and were mostly too high, most of all in the magnets Fe and FeSn, at 1.7 and 2.6 times the measured."}, "notes": ["BoltzTraP2 interpolated the bands from 378 irreducible k-points. The sums over the Fermi surface are at 300 K, without spin–orbit coupling. The plasma frequency is Drude's, unscreened. All electrons are taken to have one mean free path λ, which isn't calculated. Correlations that make electrons heavier are left out."], "structure": {"cell": {"a": 4.634, "b": 8.4, "c": 6.41}, "sites": [["Sc", "2a", 0, 0.0579, 0], ["Sc", "2a", 0, 0.3276, 0.3519], ["Sc", "2b", 0.5, 0.1812, 0.68], ["Mg", "2b", 0.5, 0.4413, 0.0447], ["Au", "2a", 0, 0.3483, 0.7744], ["Au", "2b", 0.5, 0.1414, 0.2601]], "relaxed_in": "r²SCAN", "starting_structure": "a calculated one from the Alexandria database"}, "values": {"plasma_frequency_eV": 2.32, "rms_fermi_velocity_1e5_m_per_s": 2.55, "resistivity_times_mean_free_path_1e-16_ohm_m2": 25.6, "lowest_plasma_frequency_eV": 1.66, "highest_plasma_frequency_eV": 3.17, "resistivity_times_mean_free_path_along_best_axis_1e-16_ohm_m2": 15.3, "resistivity_times_mean_free_path_along_worst_axis_1e-16_ohm_m2": 44.4}, "ground_state": {"method": "r²SCAN", "program": "dft", "energy_above_hull_meV_per_atom": 18, "magnetic_order": "none"}, "notes_on_the_results": {"notes": ["The plasma frequency is 3.17 eV along a, 1.85 along c and 1.66 along b, with a root mean square of 2.32. On their own k-mesh, these sums have 0.66 states per eV and atom at the Fermi level.", "The resistivity times λ is 15.3 × 10⁻¹⁶ Ω m² along a, 34.2 along c and 44.4 along b, with a harmonic mean of 25.6."]}, "run_times": {"this_property": ["r²SCAN single point with band energies, 5 runs (12 atoms, 200 k-points): from 14 s (bands at 60 k-points) to 71 s (bands at 320 k-points) on 16 vCPUs (AMD EPYC), summing to 3.0 min.", "BoltzTraP2, band interpolation and Boltzmann transport, 3 runs (12 atoms): from 3 s (6 bands, 60 irreducible k-points) to 3 s (6 bands, 378 irreducible k-points) on 4 vCPUs (AMD EPYC), summing to 9 s.", "Together these used 48 vCPU-minutes."]}}